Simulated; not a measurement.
{"formula": "RbCuTe", "space_group": "P-6m2", "property": "spin–orbit splittings at the band edges", "method": {"name": "r²SCAN with spin–orbit coupling", "program": "dft", "known_error": "In our tests on 11 semiconductors with no atom heavier than tellurium, r²SCAN's split-off energies were typically 5% under the measured ones (in Carrier and Wei, arXiv:cond-mat/0403409), while its gaps are usually too narrow, and its spin splittings have had only one test against measurement (Sakano et al., arXiv:1205.3005)."}, "notes": ["The bands, and so the gap, were made self-consistent with spin–orbit coupling, with no atom moved.", "The remaining notes are on the crystal's structure and ground state.", "r²SCAN+rVV10 puts Cu's and Ag's filled d levels too high, so such a compound's gap is typically 0.6 to 1.1 eV too narrow, and can close.", "With spin–orbit coupling a gap in r²SCAN+rVV10 is usually too narrow, so it needn't be nearer the real one than the gap without."], "caution": "The crystal's structure or ground state is in some doubt; see the notes after the results.", "values": {"r²SCAN_gap_without_the_coupling_eV": 0.94, "r²SCAN_gap_with_the_coupling_eV": 0.83, "valence_top_at": "A", "conduction_bottom_at": "Γ", "valence_spin_splitting_meV": 0, "valence_spin_splitting_coefficient_α_eV_Å": "under 0.05", "conduction_spin_splitting_meV": 0, "conduction_spin_splitting_coefficient_α_eV_Å": "under 0.05"}, "structure": {"cell": {"a": 4.437, "c": 5.321}, "sites": [["Rb", "1a", 0, 0, 0], ["Cu", "1d", "1/3", "2/3", 0.5], ["Te", "1f", "2/3", "1/3", 0.5]], "relaxed_in": "r²SCAN+rVV10", "starting_structure": "a calculated one from the Alexandria database"}, "ground_state": {"method": "r²SCAN+rVV10", "program": "dft", "energy_above_hull_meV_per_atom": 14, "magnetic_order": "none"}, "notes_on_the_results": {"notes": ["Without the coupling, neither edge is a threefold level that lies clear of the other bands, so no split-off energy is given.", "Spins at the valence edge: the band's two branches lie within 1 meV of each other. Near A they have no splitting that is linear in k, or one with a coefficient under 0.05 eV Å. The fit gives about 0.013, which is too small to be resolved here.", "Spins at the conduction edge: the band's two branches lie within 1 meV of each other. Near Γ they have no splitting that is linear in k, or one with a coefficient under 0.05 eV Å.", "The remaining notes are on the crystal's structure and ground state.", "Another structure of this formula, one from OQMD in space group C2/m, lies 11 meV per atom below the crystal."]}, "run_times": {"this_property": ["r²SCAN single point, 2 runs (3 atoms): 5 s (5×5×5 k-mesh) and 6 s (567 k-points) on 4 vCPUs (Intel Xeon).", "r²SCAN single point with band energies, 2 runs (3 atoms, 294 k-points): 7 s (bands at 6 k-points) and 11 s (bands at 115 k-points) on 4 vCPUs (Intel Xeon).", "r²SCAN+SOC single point with band energies (3 atoms, 180 k-points, with a search for the band edges over many further k-points): 19 s on 4 vCPUs (Intel Xeon).", "Together these used 3.2 vCPU-minutes."]}}